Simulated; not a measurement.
{"formula": "NiFe5(PO4)6", "space_group": "P1", "property": "band gap", "method": {"name": "HSE06, without phonons or spin–orbit coupling", "program": "dft", "known_error": "In our tests on 44 magnetic insulators of 3d metals, HSE06 missed the measured gap, mostly an edge of absorption, by 0.7 eV on average, and was usually too wide."}, "notes": ["Whether the gap is direct is judged in the zone of the magnetic cell, which is twice as large as the crystal's primitive cell and folds its bands.", "HSE06 can hold up moments and open a false gap in a compound that is really a metal, as many with one d electron or a mixed valence are.", "The remaining notes are on the crystal's structure and ground state.", "A non-collinear magnetic order, of which none was calculated, may be lower.", "r²SCAN+U can choose the wrong magnetic order, or give one to a crystal that really has none.", "With a U, an order of the d orbitals can distort a crystal far more than it really does."], "caution": "The crystal's structure or ground state is in some doubt; see the notes after the results.", "values": {"band_gap_eV": 1.47, "gap_type": "direct", "least_direct_gap_eV": 1.47, "sizes_of_the_largest_moments_within_atomic_spheres_μB": {"Fe": 4.15, "Ni": 2.12, "O": 0.21}}, "structure": {"cell": {"a": 8.306, "b": 8.315, "c": 8.346, "alpha": 61.71, "beta": 62.09, "gamma": 62.06}, "sites": [["Ni", "1a", 0, 0, 0], ["Fe", "1a", 0.2096, 0.2013, 0.217], ["Fe", "1a", 0.3586, 0.3512, 0.3573], ["Fe", "1a", 0.5028, 0.4999, 0.505], ["Fe", "1a", 0.7107, 0.7057, 0.7131], ["Fe", "1a", 0.8544, 0.8556, 0.8615], ["P", "1a", 0.1051, 0.3991, 0.8108], ["P", "1a", 0.3051, 0.897, 0.6111], ["P", "1a", 0.4038, 0.8062, 0.1086], ["P", "1a", 0.606, 0.3046, 0.9103], ["P", "1a", 0.8078, 0.1017, 0.4058], ["P", "1a", 0.906, 0.6037, 0.3116], ["O", "1a", 0.0271, 0.2478, 0.8428], ["O", "1a", 0.1021, 0.9155, 0.763], ["O", "1a", 0.1074, 0.4466, 0.2993], ["O", "1a", 0.1793, 0.3435, 0.9696], ["O", "1a", 0.2487, 0.8561, 0.0325], ["O", "1a", 0.2622, 0.4074, 0.6114], ["O", "1a", 0.2977, 0.1001, 0.4561], ["O", "1a", 0.3417, 0.7454, 0.5358], ["O", "1a", 0.369, 0.9575, 0.1836], ["O", "1a", 0.4148, 0.602, 0.2646], ["O", "1a", 0.4502, 0.2931, 0.1111], ["O", "1a", 0.4629, 0.8442, 0.6868], ["O", "1a", 0.5276, 0.3591, 0.7544], ["O", "1a", 0.6041, 0.2584, 0.4229], ["O", "1a", 0.6088, 0.788, 0.9562], ["O", "1a", 0.689, 0.4531, 0.8702], ["O", "1a", 0.7485, 0.5305, 0.3563], ["O", "1a", 0.7558, 0.1009, 0.9226], ["O", "1a", 0.792, 0.9474, 0.6108], ["O", "1a", 0.8486, 0.0336, 0.2495], ["O", "1a", 0.8643, 0.6766, 0.4667], ["O", "1a", 0.9204, 0.7574, 0.109], ["O", "1a", 0.9545, 0.602, 0.7978], ["O", "1a", 0.9623, 0.1756, 0.3678]], "relaxed_in": "r²SCAN+U (U = 2.4 eV on Ni and 2.5 eV on Fe)", "starting_structure": "a calculated one from the Materials Project"}, "ground_state": {"method": "r²SCAN+U", "program": "dft", "energy_above_hull_meV_per_atom": 71, "band_gap_eV": 0.28, "magnetic_order": "antiferromagnetic", "kind_of_order_is_decided_in_this_method": false}, "notes_on_the_results": {"notes": ["The remaining notes are on the crystal's structure and ground state.", "The crystal's relaxation began in space group R3 with 36 atoms in the primitive cell, and didn't keep that symmetry.", "The magnetic order is undecided, since the runs disagree on how the lowest states rank.", "Against the structure on which the magnetic orders were first compared, the lowest one's relaxation shifts atoms by up to 0.13 Å."]}, "run_times": {"this_property": ["HSE06 single point with band energies, 2 runs (72 atoms, 6 k-points, bands at 7 k-points, spin-polarised): 3.6 to 3.9 min each on 32 vCPUs (AMD EPYC)."]}}